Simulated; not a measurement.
{"formula": "Mg15Sb", "space_group": "P-6m2", "property": "Mössbauer parameters", "of": {"nucleus": "121Sb"}, "method": {"name": "r²SCAN", "program": "dft", "known_error": "In our tests its isomer shifts missed 16 measured ones by 0.5 mm/s on average, and its quadrupole couplings missed 83 measured ones of various elements, three of them Sb's, by 10% in the median."}, "notes": ["The parameters are for atoms at rest. Velocities are for the γ ray of 37.13 keV. The coupling is eQVzz, for the ground level's tabulated quadrupole moment Q of −543 mb (Stone, IAEA, INDC(NDS)-0833, 2021).", "The isomer shift is against InSb, from the density at the nucleus by a straight line that is fitted to the measured shifts of 16 sites. In our tests that line put InSb itself at +0.47 mm/s, and not at zero. How well it ranks similar crystals hasn't been tested.", "Spin–orbit coupling is left out, which can move the gradients at and beside Sb. In our tests it moved some heavy elements' by next to nothing, and Bi's in Bi₂Se₃ by over half."], "caution": "Some of these results are doubtful; see the notes after them.", "values": {"sites": {"Sb": {"isomer_shift_mm_per_s": -1.07, "quadrupole_coupling_mm_per_s": -2.54, "Vzz_1e21_V_per_m2": 5.8, "asymmetry": 0, "Vzz_axis": "along c"}}}, "structure": {"cell": {"a": 6.356, "c": 10.341}, "sites": [["Mg", "1a", 0, 0, 0], ["Mg", "2h", "1/3", "2/3", 0.249], ["Mg", "3j", 0.5007, 0.4993, 0], ["Mg", "3k", 0.4985, 0.5015, 0.5], ["Mg", "6n", 0.8322, 0.1678, 0.2501], ["Sb", "1b", 0, 0, 0.5]], "relaxed_in": "r²SCAN", "starting_structure": "a calculated one from the Materials Project"}, "ground_state": {"method": "r²SCAN", "program": "dft", "energy_above_hull_meV_per_atom": 49, "magnetic_order": "none"}, "notes_on_the_results": {"notes": ["At Sb, a coarser mesh of k-points changes the quadrupole coupling by 0.19 mm/s.", "By Löwdin's projections, Sb's valence shell holds 1.92 s and 4.72 p electrons, of which the p orbital along the axis of Vzz holds 1.54 electrons, and the two across it 1.59 each on average. These counts move charge from anions to cations, so they compare only between sites with like neighbours, and to about 0.03 electron. In our tests an imbalance of under 0.2 electron followed the gradient poorly. In a few test crystals an s electron was worth about −19 mm/s of shift, and a p electron +1."]}, "run_times": {"this_property": ["r²SCAN single point with electric field gradients (16 atoms, 600 k-points): 12 s on 16 vCPUs (Intel Xeon).", "r²SCAN single point with electric field gradients (16 atoms, 320 k-points): 30 s on 4 vCPUs (Intel Xeon).", "r²SCAN single point (16 atoms, 847 k-points): 36 s on 16 vCPUs (Intel Xeon).", "Together these used 15 vCPU-minutes."]}}